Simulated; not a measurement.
{"formula": "Ag2SeO4", "space_group": "Fddd", "property": "surface energy and band edges", "of": {"face": "(1 1 1)", "termination": "Ag, with O at 0.61 Å beneath it as cut"}, "method": {"name": "r²SCAN on a slab, with HSE06 for the band edges that are marked so", "program": "dft", "known_error": "In our tests on ten faces, ionisation energies were on average 0.4 eV off in HSE06 and 0.8 in r²SCAN, and up to 1.1 and 1.7 too low (MgO), and seven faces' affinities 0.3 and 0.4 eV off on average, and up to 0.9 and 1.2; the surface energy is untested."}, "notes": ["The band edges are the crystal's own, and leave out the face's states in the gap.", "The cut breaks 13.9 Ag–O (2.35 to 2.50 Å) bonds per nm², for the two new faces together.", "The slab is bare and stoichiometric. A learned potential (PET-OMat) chose its cut and starting positions, from which r²SCAN relaxed it, with its middle held. A reconstruction may have been missed.", "The remaining notes are on the crystal's structure and ground state.", "r²SCAN puts Cu's and Ag's filled d levels too high, so such a compound's gap is typically 0.8 to 1.5 eV too narrow, and can close."], "caution": "The crystal's structure or ground state is in some doubt; see the notes after the results.", "values": {"surface_energy_J_per_m2": 0.31, "ionisation_energy_eV": 5.99, "electron_affinity_eV": 5.08, "ionisation_energy_hse06_eV": 6.87, "electron_affinity_hse06_eV": 4.68, "gap_at_face_eV": 0.75, "filled_surface_states_above_valence_top_eV": 0.16, "tensile_surface_stress_averaged_over_directions_N_per_m": 0.5, "outer_atoms_move_out_from_slab_middle_A": {"Ag": -0.42}}, "structure": {"origin_choice": 2, "cell": {"a": 5.818, "b": 11.063, "c": 12.824}, "sites": [["Ag", "16f", 0.125, 0.427, 0.125], ["Se", "8a", 0.125, 0.125, 0.125], ["O", "32h", 0.0347, 0.2856, 0.4492]], "relaxed_in": "r²SCAN", "starting_structure": "a measured one from the Crystallography Open Database", "slab": {"atoms": 70, "thickness_A": 23.9, "surface_cell": {"a": 6.25, "b": 7.04, "gamma": 101.1}}}, "ground_state": {"method": "r²SCAN", "program": "dft", "energy_above_hull_meV_per_atom": 0, "magnetic_order": "none"}, "notes_on_the_results": {"notes": ["The remaining notes are on the crystal's structure and ground state.", "Its cell's b ends 6% longer than in the measured structure from which it began, which is beyond the usual error."]}, "run_times": {"this_property": ["The learned potential PET-OMat, first guess at the structure, which DFT may not use (14 atoms): 12 s on 4 vCPUs (AMD EPYC).", "The learned potential PET-OMat, screening and relaxations of candidate slabs, 3 runs (at most 128 atoms): from 98 s (1 face) to 17 min (14 faces) on 16 vCPUs (AMD EPYC), summing to 22 min.", "r²SCAN relaxation in a fixed cell, 6 runs (cell with vacuum): from 26 s (28 atoms, 16 k-points, 6 steps) to 2.5 min (84 atoms, 8 k-points, 7 steps) on 16 vCPUs (AMD EPYC), summing to 8.0 min.", "r²SCAN single point, 9 runs: from 14 s (42 atoms, 9 k-points, cell with vacuum) to 1.8 min (84 atoms, 15 k-points, cell with vacuum) on 16 vCPUs (AMD EPYC), summing to 6.2 min.", "r²SCAN single point, 3 runs: from 21 s (28 atoms, 9 k-points, cell with vacuum) to 29 s (14 atoms, 160 k-points) on 4 vCPUs (AMD EPYC), summing to 75 s.", "r²SCAN single point with band energies, 3 runs (cell with vacuum): from 48 s (42 atoms, 20 k-points, bands at 29 k-points) to 3.2 min (84 atoms, 15 k-points, bands at 22 k-points) on 16 vCPUs (AMD EPYC), summing to 5.2 min.", "r²SCAN single point with band energies (14 atoms, 5×5×5 k-mesh, bands at 1 k-point): 17 s on 4 vCPUs (AMD EPYC).", "HSE06 single point with band energies (14 atoms, 5×5×5 k-mesh, bands at 2 k-points): 50 s on 16 vCPUs (AMD EPYC).", "HSE06 single point, 3 runs (cell with vacuum): from 4.6 min (28 atoms, 9 k-points) to 27 min (56 atoms, 6 k-points) on 16 vCPUs (AMD EPYC), summing to 57 min.", "Together these used 27 vCPU-hours.", "These runs were for 3 cuts of its faces together."]}}